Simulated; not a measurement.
{"formula": "La2Y3Au2", "space_group": "C2/m", "property": "plasma frequency and Fermi velocity", "method": {"name": "r²SCAN", "program": "The DFT code and BoltzTraP2 26.3.1", "known_error": "In our tests on 28 metals, its plasma frequencies missed the measured ones by 13% in the median and were mostly too high, most of all in the magnets Fe and FeSn, at 1.7 and 2.6 times the measured."}, "notes": ["BoltzTraP2 interpolated the bands from 1130 irreducible k-points. The sums over the Fermi surface are at 300 K, without spin–orbit coupling. The plasma frequency is Drude's, unscreened. All electrons are taken to have one mean free path λ, which isn't calculated. Correlations that make electrons heavier are left out.", "These are the figures of the magnetic order that is given, and can change much with that order.", "The remaining notes are on the crystal's structure and ground state.", "r²SCAN can give a metal moments that are too large, or that the real one lacks, and can choose the wrong order."], "values": {"plasma_frequency_eV": 2.13, "rms_fermi_velocity_1e5_m_per_s": 2.36, "resistivity_times_mean_free_path_1e-16_ohm_m2": 27.2, "lowest_plasma_frequency_eV": 1.69, "highest_plasma_frequency_eV": 2.55, "resistivity_times_mean_free_path_along_best_axis_1e-16_ohm_m2": 19.9, "resistivity_times_mean_free_path_along_worst_axis_1e-16_ohm_m2": 39.2}, "structure": {"cell": {"a": 12.916, "b": 3.823, "c": 9.479, "beta": 116.95}, "sites": [["La", "4i", 0.3415, 0, 0.1878], ["Y", "2a", 0, 0, 0], ["Y", "4i", 0.1151, 0, 0.4435], ["Au", "4i", 0.3397, 0, 0.7623]], "relaxed_in": "r²SCAN", "starting_structure": "a calculated one from the Alexandria database"}, "ground_state": {"method": "r²SCAN", "program": "dft", "energy_above_hull_meV_per_atom": 35, "magnetic_order": "antiferromagnetic"}, "notes_on_the_results": {"notes": ["The plasma frequency is 2.55 eV along b, 2.08 at 12° from c and 1.69 at 12° from the normal to the bc plane, with a root mean square of 2.13. On their own k-mesh, these sums have 0.93 states per eV and atom at the Fermi level.", "The resistivity times λ is 19.9 × 10⁻¹⁶ Ω m² along b, 28.9 at 9° from the normal to the ab plane and 39.2 at 9° from a, with a harmonic mean of 27.2."]}, "run_times": {"this_property": ["r²SCAN single point with band energies, 8 runs (14 atoms, 270 k-points, spin-polarised): from 99 s (bands at 64 k-points) to 3.3 min (bands at 565 k-points) on 16 vCPUs (AMD EPYC), summing to 21 min.", "BoltzTraP2, band interpolation and Boltzmann transport, 4 runs (14 atoms): from 4 s (22 bands, 64 irreducible k-points) to 11 s (24 bands, 1,130 irreducible k-points) on 4 vCPUs, summing to 25 s.", "Together these used 5.5 vCPU-hours."]}}